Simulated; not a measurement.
{"fragment": "Ti(CH2)(CH3)Cp2", "formula": "TiC12H15", "abbreviations": {"Cp": "cyclopentadienyl, C5H5"}, "face": "Ti₅Si₃(0001)", "about": "Part of a network of reactions for the thermal atomic layer deposition of Ti5Si3 on itself. The slab was cut from the crystal at rev-vdW-DF2's lattice (a = 7.444, c = 5.105 Å), and is 7.7 Å thick, with its lowest 53% of atoms held and Si and Ti outermost. In rev-vdW-DF2 it had the lowest surface energy of 13 endings of 3 low-index faces that aren't polar, each in its smallest cell, at chemical potentials midway between those of the film's equilibria with its two neighbouring solids. It's a magnet in rev-vdW-DF2, with up to 0.3 μB on an atom, and the learned potentials that proposed its structures take no spin. In rev-vdW-DF2's tests of this slab with Cl, CO and an adatom, a finer k-mesh than the energies' moved an energy of adsorption by up to 0.005 eV (0.2%), and more held layers by 0.08 eV (3.8%), where the percentages are of those energies' mean size. The moments lie in the slab's held underside, and the calculated crystal has none. They vary by a few μB a cell with the method and the k-mesh, at little cost in energy. r²SCAN+rVV10 would make the clean slab a stronger magnet, and 10 meV an atom lower than without spin, but that state isn't used.", "method": "Plane-wave PAW DFT. rev-vdW-DF2 made the structures and vibrations, from starts that learned potentials proposed, and r²SCAN+rVV10, optB88-vdW and RPBE are single points on those structures. optB88-vdW is close kin to rev-vdW-DF2, so their agreement shows little, and RPBE has no dispersion, so it binds large fragments too weakly. A star marks what is adsorbed. Each fragment is alone in its cell on a clean face, where a film that grows is crowded and rough. Energies are electronic, with no zero-point energy unless they say so. The slab is Ti54Si36, with its lowest 48 atoms held, in a cell of 1.44 nm² by 27.5 Å, with a dipole correction. Its k-mesh is 2×2 shifted for structures and 2×2 shifted for energies, which are extrapolated from a Gaussian smearing of 0.2 eV. Each energy had a search for lower electronic states. rev-vdW-DF2's also tested for a magnet, and the other methods have spin only where it found one. Free molecules and solids were relaxed in rev-vdW-DF2 too, in cells and meshes of their own, and each method has one cutoff for them and the slab. Atoms count as bonded within 1.22 times the sum of their covalent radii plus 0.1 Å, and hollows of different stacking aren't told apart. Wavenumbers are with the slab held still, so by the reduced mass the stretch of a bond to one of its atoms is too low, by up to about half where that atom is much the lighter.", "search": "The learned potential PET-MAD relaxed 112 starts, which were made by docking it at random sites. It then tried 96 changes to the lowest. Another learned potential relaxed 144 more starts. DFT relaxed 5 of the proposed structures. Its state came from none of those searches' starts, but from a second search or a saddle's descent.", "known_errors": ["Against 9 binding energies of H, O and small molecules on Ru, Rh and Ir, derived from measurements, the mean absolute error was 0.33 eV (29% of the mean size) in rev-vdW-DF2, 0.49 (43%) in r²SCAN+rVV10, 0.33 (29%) in optB88-vdW and 0.29 (25%) in RPBE. In rev-vdW-DF2, all of them were too strong. RPBE's error is mostly that of NH₃ and two alkanes, which it binds too weakly or not at all. In rev-vdW-DF2, 7 differences between them of over 0.2 eV (0.61 on average) were 25% off, and 100% had the right sign. So rev-vdW-DF2 missed our pass mark (0.2 eV and 25%, with differences under 50% off and 85% right in sign). Trends between faces are barely tested. No measured case had a halogen, a precursor or a large ligand, or was on Mo or a compound.", "In all 26 whole reactions that were checked against tabulated enthalpies (of metal halides, carbonyls and RuO₄), all four methods put the way from the gaseous precursor to the film too far uphill, by a mean 1.6 to 1.9 eV a molecule (47% to 57% of the mean size). Their spread doesn't show this error, and how it's shared among the steps is unknown.", "A random 75 early fragments were searched again, about three times as hard and from another seed. In rev-vdW-DF2 that found a state over 0.1 eV lower (3% of a mean formation energy) in 6 of them, by at most 0.8 eV. The larger ones among them had had about 50 to 65 starts on PET-MAD, where later ones have 112."], "first_starts_that_became_something_else_on_PET-MAD": {"Ti(cyclo[CH(CH2)CHCHCHCH])(CH3)(Cp)*": 24, "Ti(CH3)Cp2* + CH2*": 16, "Ti(C2H5)Cp2*": 10, "Ti(cyclo[CCHCHCHCH])(CH2)(CH3)(Cp)* + H*": 8, "others": 9}, "formation_energy_eV": {"reaction": "Ti(solid) + 12 CH4(g) → Ti(CH2)(CH3)Cp2* + 16.5 H2(g)", "rev-vdW-DF2": 9.0, "r²SCAN+rVV10": 10.39, "optB88-vdW": 9.13, "RPBE": 13.71, "range": "4.71 eV, 45% of their mean size (1.39 eV without RPBE)", "signs": "agree"}, "in_rev-vdW-DF2": {"bonded": "Ti to 3 Si and 4 Ti; C to 1 Si and 1 Ti (×2); H to 1 Ti; C to 1 Ti (×6); C to 2 Ti (×2); C to 3 Ti", "bonds_to_the_slab_Å": {"Ti1–Si(s)": [2.56, 2.74, 3.06], "Ti1–Ti(s)": [2.79, 2.94, 3.38, 3.42], "C2–Si(s)": [1.94], "C2–Ti(s)": [2.17], "H4–Ti(s)": [2.05], "C9–Ti(s)": [2.45], "C11–Ti(s)": [2.42], "C13–Ti(s)": [2.31, 2.5], "C15–Ti(s)": [2.27, 2.5], "C17–Ti(s)": [2.34], "C19–Ti(s)": [2.26], "C21–Ti(s)": [2.66], "C23–Si(s)": [2.17], "C23–Ti(s)": [2.51], "C25–Ti(s)": [2.06], "C27–Ti(s)": [2.41, 2.41, 2.5]}, "own_bonds_Å": {"Ti1–C2": 2.2, "Ti1–C5": 2.21, "C9–C11": 1.4, "C11–C13": 1.44, "C13–C15": 1.44, "C9–C17": 1.43, "C15–C17": 1.45, "C19–C21": 1.38, "C21–C23": 1.49, "Ti1–C25": 2.65, "C23–C25": 1.51, "C19–C27": 1.5, "C25–C27": 1.55}, "bader_charge_e": -2.38, "bader_charges_e": {"Ti1": 1.43, "C2": -1.1, "C5": -0.41, "C9": -0.11, "C11": -0.12, "C13": -0.28, "C15": -0.28, "C17": -0.24, "C19": -0.21, "C21": -0.12, "C23": -0.39, "C25": -0.4, "C27": -0.45}, "work_function_eV": {"clean": 4.54, "with_it": 3.95}, "d_band_centre_of_the_bonded_atoms_when_clean_eV": 0.98, "moment_of_the_cell_μB": {"clean": 1.9, "with_it": 0.9}, "largest_move_of_a_slab_atom_Å": 0.51, "wavenumbers_cm-1": "85 100 119 125 130 133 162 171 194 204 224 240 245 252 274 280 303 307 317 335 375 434 505 550 565 575 577 587 601 609 700 717 743 749 753 775 788 795 802 817 847 862 891 893 903 922 927 945 968 985 1008 1011 1043 1056 1078 1090 1123 1137 1166 1231 1279 1280 1288 1310 1367 1386 1394 1411 1427 2549 2783 2815 2825 2893 2956 2962 3000 3025 3029 3041 3100 3117 3137 3152", "poses_and_their_eV_above_it_on_the_structures_mesh": [["Ti to 3 Si and 4 Ti; C to 1 Si and 1 Ti (×2); H to 1 Ti; C to 1 Ti (×6); C to 2 Ti (×2); C to 3 Ti", 0.0], ["Ti to 1 Ti; C to 3 Ti; H to 1 Ti (×4); C to 1 Ti", 0.59], ["Ti to 1 Si; C to 1 Si and 1 Ti; C to 1 Ti (×2); H to 1 Ti (×2); C to 3 Ti", 1.15], ["Ti to 1 Si and 1 Ti; C to 1 Si and 1 Ti; C to 1 Ti (×3); H to 1 Ti (×3); C to 3 Ti", 1.25]], "structure_Å": "Ti1 0.00 0.00 1.50; C2 -0.38 -2.17 1.53; H3 -0.98 -2.73 2.25; H4 0.71 -2.17 1.85; C5 -0.02 -0.31 3.69; H6 -0.12 0.60 4.30; H7 -0.78 -1.03 4.03; H8 0.97 -0.75 3.93; C9 2.69 1.38 2.68; H10 2.73 0.38 3.11; C11 3.81 2.16 2.35; H12 4.85 1.87 2.49; C13 3.35 3.42 1.83; H14 3.93 4.37 1.89; C15 1.90 3.40 1.84; H16 1.29 4.32 1.93; C17 1.50 2.10 2.36; H18 0.50 1.90 2.74; C19 -4.91 0.54 2.11; H20 -5.83 0.06 2.45; C21 -4.60 1.88 2.20; H22 -5.25 2.68 2.55; C23 -3.16 2.07 1.85; H24 -2.62 2.92 2.28; C25 -2.52 0.71 1.91; H26 -2.03 0.45 2.86; C27 -3.74 -0.18 1.53; H28 -3.64 -1.24 1.87; Ti(s) 0.51 -0.11 -1.24; Ti(s) 2.58 1.89 0.29; Ti(s) 0.91 -2.84 -0.08; Ti(s) -2.30 0.80 -0.14; Si(s) 2.57 -0.90 0.11; Si(s) -1.31 -1.55 -0.06; Si(s) -0.01 2.13 -0.22; Ti(s) 4.20 4.53 -0.24; Ti(s) 1.05 4.52 -0.23; Ti(s) -5.37 0.78 -0.10; Si(s) -3.77 2.91 -0.05; Ti(s) -3.87 -1.80 -0.25"}, "doubts": ["Some of these results are doubtful; see the notes after them."], "notes_on_the_results": {"doubts": ["It has no spin in r²SCAN+rVV10, which would make the slab a stronger magnet. Its energy includes rev-vdW-DF2's change with spin less the clean slab's, of -0.01 eV.", "It had the program's warning on its electronic state: unconfirmed state.", "It is 0.59 eV higher in rev-vdW-DF2 in the lowest pose found with no bond past the usual limit.", "It has a ring that lies on the slab, and holds its Ti by only one carbon, so it's well on the way to splitting."]}, "run_times": ["a search for a fragment's poses with the learned potential PET-MAD (118 atoms): 1,549 s on 16 vCPUs (AMD EPYC).", "relaxations with a learned potential, and not DFT (118 atoms): 46 s on one shared H100.", "rev-vdW-DF2 relaxation of a slab, 6 runs (90 to 118 atoms): 460 to 2,738 s each on 16 vCPUs (AMD EPYC, Intel Xeon).", "rev-vdW-DF2 single point on a slab, with a search for lower electronic states, 5 runs (90 to 118 atoms): 37 to 5,903 s each on 16 vCPUs (AMD EPYC, Intel Xeon).", "r²SCAN+rVV10 single point on a slab, with a search for lower electronic states, 2 runs (90 to 118 atoms): 142 to 248 s each on 16 vCPUs (AMD EPYC, Intel Xeon).", "optB88-vdW single point on a slab, with a search for lower electronic states, 2 runs (90 to 118 atoms): 694 to 834 s each on 16 vCPUs (AMD EPYC).", "RPBE single point on a slab, with a search for lower electronic states, 2 runs (90 to 118 atoms): 937 to 1,047 s each on 16 vCPUs (AMD EPYC).", "rev-vdW-DF2 force constants of an adsorbate by finite differences in the DFT code, 5 runs (118 atoms): 1,281 to 4,955 s each on 16 vCPUs (AMD EPYC, Intel Xeon)."]}